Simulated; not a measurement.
{"formula": "BaCaPd2Al4", "space_group": "Amm2", "property": "relaxed structure and formation energy", "method": {"name": "r²SCAN", "program": "dft", "known_error": "On alloys and other crystals with few anions or none in our tests, it missed measured formation enthalpies by 0.05 eV per atom and volumes by 1.5% on average. Its competing phases and elements may have used any of our builds. Put on one zero, their energies agreed within 0.13 meV per atom in nine of ten, but about one magnetic run in fifty ended in another state."}, "notes": ["A learned potential took the relaxation's first steps, and DFT finished it. No distortion of lower symmetry was looked for, except any that an order of spins or orbitals brings, so the crystal may be unstable against one.", "The hull is built from a list of measured and predicted phases of these elements, in the same method. Most of those were relaxed by a learned potential and then loosely by DFT, which in a few left the potential's cell as it was.", "In our tests the cohesive energies of 22 transition metals missed by 0.4 eV per atom on average, and a compound carries its elements' errors in proportion.", "The states at the Fermi level are averaged over about 0.1 eV.", "A label such as Pd1 counts that element's sites, in the structure's order.", "The formation energy is relative to bcc Ba, fcc Ca, fcc Pd (ferromagnetic in r²SCAN, unlike the real metal; the moments lower that metal by about 10 meV per Pd atom) and fcc Al.", "Our list of phases has no other structure of this formula, so none was compared."], "values": {"formation_energy_eV_per_atom": -0.63, "energy_above_hull_meV_per_atom": 42, "cohesive_energy_eV_per_atom": 3.97, "band_gap_eV": 0.0, "states_at_fermi_level_per_eV_per_atom": 0.36, "unenhanced_sommerfeld_coefficient_mJ_per_K2_per_mol_of_atoms": 0.85, "density_g_per_cm3": 4.56, "volume_Å3_per_atom": 22.67, "magnetic_order": "none", "dimensions_of_bonding": 3, "is_polar": true, "nearest_neighbours_Å": {"Pd–Al": 2.53, "Ca–Pd": 3.04, "Ba–Pd": 3.06}, "neighbours": {"Ba": "3 Pd (1 at 3.06 and 2 at 3.40 Å), 10 Al (2 at 3.47, 4 at 3.57 and 4 at 3.64 Å) and 2 Ca at 3.87 Å", "Ca": "3 Pd (1 at 3.04 and 2 at 3.41 Å), 10 Al (2 at 3.37, 4 at 3.48 and 4 at 3.64 Å) and 2 Ba at 3.87 Å", "Pd1": "6 Al (2 at 2.59 and 4 at 2.63 Å) and 3 Ba (1 at 3.06 and 2 at 3.40 Å)", "Pd2": "6 Al (2 at 2.53 and 4 at 2.56 Å) and 3 Ca (1 at 3.04 and 2 at 3.41 Å)", "Al1": "3 Pd (1 at 2.53 and 2 at 2.63 Å), 3 Al (2 at 2.78 and 1 at 2.92 Å), 3 Ba (1 at 3.47 and 2 at 3.64 Å) and 2 Ca at 3.48 Å", "Al2": "3 Pd (2 at 2.56 and 1 at 2.59 Å), 3 Al (1 at 2.72 and 2 at 2.78 Å), 3 Ca (1 at 3.37 and 2 at 3.64 Å) and 2 Ba at 3.57 Å"}, "lowest_mixture_of_other_formulas": [{"formula": "BaPdAl2", "space_group": "Cmcm", "share_of_atoms": 0.5, "formation_energy_eV_per_atom": -0.642, "structure_is_by_analogy": true}, {"formula": "CaPdAl2", "space_group": "Cmcm", "share_of_atoms": 0.5, "formation_energy_eV_per_atom": -0.702, "structure_is_by_analogy": true}], "energy_above_that_mixture_meV_per_atom": 42}, "structure": {"cell": {"a": 7.468, "b": 4.253, "c": 11.42}, "sites": [["Ba", "2a", 0, 0, 0], ["Ca", "2b", 0.5, 0, 0.0891], ["Pd", "2a", 0, 0, 0.2682], ["Pd", "2b", 0.5, 0, 0.8225], ["Al", "4c", 0.1958, 0, 0.7247], ["Al", "4c", 0.3177, 0, 0.359]], "relaxed_in": "r²SCAN", "before_relaxation": {"source": "a calculated one from the Open Quantum Materials Database", "space_group": "Amm2", "cell": {"a": 7.539, "b": 4.311, "c": 11.008}, "sites": [["Ba", "2a", 0, 0, 0], ["Ca", "2b", 0.5, 0, 0.0989], ["Pd", "2a", 0, 0, 0.273], ["Pd", "2b", 0.5, 0, 0.8278], ["Al", "4c", 0.1996, 0, 0.7207], ["Al", "4c", 0.3174, 0, 0.3751]]}}, "notes_on_the_results": {"notes": ["No moments survive from a start with parallel spins."]}, "run_times": {"relaxation_and_ground_state": ["The learned potential PET-MAD, first guess at the structure, which DFT may not use (8 atoms): 15 s on 4 vCPUs (AMD EPYC).", "r²SCAN single point, 4 runs (8 atoms): from 12 s (162 k-points, light settings) to 21 s (162 k-points, spin-polarised, light settings) on 4 vCPUs, summing to 69 s.", "r²SCAN relaxation (8 atoms, 240 k-points, 6 steps): 14 s on 16 vCPUs (AMD EPYC).", "r²SCAN single point with band energies (8 atoms, 240 k-points, bands at 244 k-points): 10 s on 16 vCPUs (AMD EPYC).", "Together these used 12 vCPU-minutes."]}}